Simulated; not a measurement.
{"formula": "MgBeSi2P4", "space_group": "I-4", "property": "doping limits", "method": {"name": "r²SCAN supercells of the charged native defects, at one k-point, corrected for their size, and set against HSE06's band edges", "program": "VASP 6.6.1, with our DFT code for the band edges and the permittivity, and pydefect 0.10.1 for the correction", "known_error": "Where two crystals' limits differed by 0.75 eV or more, the one with the lower value had reached the higher measured carrier density in 26 of 26 p-type pairs, mostly against three oxides, and 36 of 47 n-type ones, and in wide gaps the limits can be too hopeful by 0.7 eV or more."}, "notes": ["The limits are from vacancies of Mg, Be, Si and P; interstitial Mg, Be, Si and P; the antisites P on Mg, P on Be, P on Si, Mg on P, Be on P, Si on Mg, Si on Be, Mg on Si, Be on Si and Si on P. Net charges are in brackets, with any spin. With its electrons paired, each is taken at its usual charges, or, if it has none, at growing charges of both signs, up to one that is too great for it, and beyond 4 only as far as its ions' full charges lead. Unpaired electrons are tried where one of those states has a level for them. A listed state needn't be the defect's stable one anywhere in the gap, and at a high charge may include carriers that the host traps beside it. The supercell has 48 atoms, and its images lie 10.0 Å apart. There, at one mean-value k-point, away from Γ, VASP relaxed 88 defect structures with PBEsol, and then, with r²SCAN, each defect's best at each charge that it held. A relaxation stops, often at its first step in the second functional, once it is predicted to gain under 4 meV more in the first or 8 meV in the second, and that gain is counted. One that runs out of steps may have up to 50 meV left. The size correction (after Kumagai and Oba) uses a static permittivity of 10.1 to 10.4 by axis.", "A limit is the Fermi level at which the first of these native defects costs nothing, and says nothing of whether a dopant dissolves or is shallow.", "The remaining notes are on the crystal's structure and ground state.", "The gap in r²SCAN is typically 20 to 30% too narrow, by our tests."], "caution": "Some of these results are doubtful; see the notes after them.", "values": {"host_band_gap_eV": 1.98, "p_type_limit_above_valence_band_eV": 0.79, "n_type_limit_below_conduction_band_eV": -0.23, "growth_for_these_limits": "the best for each doping"}, "structure": {"cell": {"a": 5.368, "c": 10.417}, "sites": [["Mg", "2a", 0, 0, 0], ["Be", "2c", 0, 0.5, 0.25], ["Si", "2b", 0, 0, 0.5], ["Si", "2d", 0, 0.5, 0.75], ["P", "8g", 0.2288, 0.2354, 0.3657]], "relaxed_in": "r²SCAN", "starting_structure": "a calculated one from the Open Quantum Materials Database"}, "ground_state": {"method": "r²SCAN", "program": "our DFT code", "energy_above_hull_meV_per_atom": 54, "magnetic_order": "none"}, "notes_on_the_results": {"notes": ["Aligned by the mean electrostatic potential, HSE06's valence-band top lies 0.33 eV below r²SCAN's, and its conduction-band bottom 0.07 eV above r²SCAN's, whose gap is 1.58 eV with the supercell's settings. The chemical potentials are bounded by the crystal's competing phases, calculated in our DFT code with r²SCAN at 0 K. Any lower form of its own formula is ignored. These energies put the crystal 54 meV per atom above its competing phases of other formulas, so it is taken as level with them, which narrows the chemical potentials' range or fixes them. No growth is in equilibrium with so unstable a crystal. Its own atoms' chemical potentials are on average 0.05 eV higher than those that are used, and one element's may be many times that, which could shift a limit either way.", "p-type limit: 0.79 eV, counted from the valence-band top into the gap. With the Fermi level there, Si on Mg (2+) costs nothing. This is with chemical potentials, counted from the elements at 0 K, of −1.25 eV for Mg, −0.95 eV for Be, −0.48 eV for Si and −0.19 eV for P, in equilibrium with solid BeSiP₂ from the Materials Project, solid MgSiP₂ from the Materials Project, solid Mg₃P₂ from the Materials Project and solid MgP₄ from the Materials Project.", "In that growth, with the Fermi level at the valence-band top, the formation energies, in the order in which the donors would pin it, are −1.58 eV for Si on Mg (2+), −1.17 eV for Si on Be (2+), −0.40 eV for P on Si (+), −0.62 eV for P on Mg (3+), −0.03 eV for P on Mg (2+, spin 1/2), 0.09 eV for P on Be (3+), 0.29 eV for interstitial Be (2+), 0.15 eV for Si on Mg (+, spin 1/2), 0.33 eV for P on Be (2+, spin 1/2), 0.19 eV for Si on Be (+, spin 1/2), 0.56 eV for interstitial Mg (2+), 1.48 eV for the P vacancy (3+), 2.23 eV for interstitial Si (4+), 1.96 eV for Mg on P (3+), 1.48 eV for the P vacancy (2+, spin 1/2), 2.23 eV for interstitial P (3+), 2.23 eV for interstitial Si (3+, spin 1/2), 2.77 eV for Be on P (3+), 0.96 eV for P on Mg (+), 1.97 eV for Mg on P (2+, spin 1/2), 2.00 eV for interstitial P (2+, spin 1/2), 1.00 eV for P on Be (+), 1.45 eV for interstitial P (+), 2.99 eV for Be on P (2+, spin 1/2), 1.53 eV for the P vacancy (+), 2.39 eV for Mg on P (+) and 2.62 eV for Be on P (+). Where a defect costs more at a greater charge, by these energies it never takes that charge with the Fermi level in the gap. Si on Mg (2+) has 4 P at 2.31 Å, where Mg had 4 P at 2.47 Å.", "n-type limit: −0.23 eV, counted from the conduction-band bottom into the gap, and so inside the band. Only with the Fermi level there would the Be vacancy (2−) and Mg on Si (2−) cost nothing. By HSE06's edges that is too near the edge to tell whether n-type doping is hindered. This is with chemical potentials, counted from the elements at 0 K, of −1.19 eV for Mg, −0.89 eV for Be, 0.00 eV for Si and −0.46 eV for P, in equilibrium with elemental Si, solid BeSiP₂ from the Materials Project and solid MgSiP₂ from the Materials Project.", "In that growth, with the Fermi level at the conduction-band bottom, the formation energies, in the order in which the acceptors would pin it, are 0.46 eV for the Be vacancy (2−), 0.46 eV for Mg on Si (2−), 0.51 eV for Be on Si (2−), 1.03 eV for the Mg vacancy (2−), 3.82 eV for the Si vacancy (4−), 1.04 eV for Si on P (−), 3.36 eV for the Si vacancy (3−, spin 1/2), 2.50 eV for the P vacancy (2−, spin 1/2), 3.83 eV for the P vacancy (3−), 1.29 eV for the Be vacancy (−, spin 1/2), 1.65 eV for Mg on Si (−, spin 1/2), 1.66 eV for the P vacancy (−), 5.04 eV for Be on P (3−), 1.72 eV for the Mg vacancy (−, spin 1/2), 1.76 eV for Be on Si (−, spin 1/2), 5.34 eV for interstitial P (3−), 4.53 eV for interstitial P (2−, spin 1/2), 2.46 eV for interstitial P (−), 2.96 eV for Be on P (−) and 3.73 eV for Mg on P (−). Where a defect costs more at a greater charge, by these energies it never takes that charge with the Fermi level in the gap. Around the Be vacancy (2−), its 4 nearest P (at first 2.23 Å away) move by under 0.05 Å on average.", "Mg on P (5+), Mg on P (4+), Be on P (5+) and Be on P (4+) are left out, since each doesn't hold that charge here, and takes electrons from the valence band or from distant atoms. Mg on P (3−), Mg on P (2−) and Be on P (2−) are left out, since each doesn't hold that charge here, and gives electrons to the conduction band or to distant atoms. Whether a defect holds a charge was tested only in PBEsol or r²SCAN, so a state that is left out might be held with the Fermi level between r²SCAN's band edge and HSE06's. The n-type limit lies beyond r²SCAN's own band edge, so such a state could pin the Fermi level sooner. A hole or an electron in a wide orbital that is made of a band's own states is taken to move with that band's edge from r²SCAN to HSE06. The formation energies above include that change, which is 0.33 eV for Be on P (2+, spin 1/2), 0.07 eV for Si on Mg (+, spin 1/2), 0.13 eV for the P vacancy (3−), 0.07 eV for the P vacancy (2−, spin 1/2), 0.33 eV for Mg on Si (−, spin 1/2) and 0.33 eV for Be on Si (−, spin 1/2)."]}, "run_times": {"this_property": ["Our DFT code, r²SCAN single point (8 atoms, 75 k-points): 4 s on 4 vCPUs (Intel Xeon 6975P-C).", "Our DFT code, HSE06 single point with band energies (8 atoms, 75 k-points, bands at 4 k-points): 44 s on 16 vCPUs (Intel Xeon).", "Our DFT code, r²SCAN single point with band energies (8 atoms, 128 k-points, bands at 4 k-points): 4 s on 4 vCPUs (AMD EPYC 9R45).", "Our DFT code, r²SCAN DFPT Γ-point phonons, permittivity and Born charges with their ground state (8 atoms, 5×5×5 k-mesh, further k-points of its own for the field's response): 52 s on 4 vCPUs (Intel Xeon 6975P-C).", "pydefect, finite-size charge corrections, 135 runs: 1 to 3 s each on 4 vCPUs, summing to 4.5 min.", "Its runs, timed or not, include those on the perfect crystal, and any on an element, but not those behind its hull of competing phases."]}}